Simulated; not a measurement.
{"material": "amorphous InGaZnO₄", "defect": "Ni in place of Ga", "method": "These results are calculated by density functional theory, in the hybrid HSE06 unless a key names another functional. The film is modelled by 6 periodic cells, with no surface, which were chosen from 8 for a low energy and a wide gap. First the learned potential PET-MAD-S 1.6 quenched them from the melt at about 60 K/ps, with springs to keep hot anions from pairing. r²SCAN then aged each by keeping whichever of over 100 local disturbances lowered it, and r²SCAN+rVV10 relaxed it to zero stress. Plain r²SCAN then relaxed its atoms once more. Each site is a random Ga atom of a cell. The film only relaxes about the defect, and isn't melted or annealed with it, so an impurity that was there during growth may be bonded otherwise. Our plane-wave PAW DFT code relaxed each charge at fixed volume and spin, first in r²SCAN (500 eV) from distorted starts and from the neighbouring charges' structures, and then in HSE06 (450 eV) from the best of those, and at some sites also from the bond that two holes make in the cell with nothing added, at the k-point (¼, ¼, ¼), with Γ too for the band edges. Spin–orbit coupling and zero-point motion are left out. Charged cells have Kumagai and Oba's correction, and vertical levels that of Gake et al., both in our own code, with the film's dielectric constants from perturbation theory in r²SCAN, at Γ in one to three of its cells. A carrier that is trapped away from the defect gets a point charge of its own, even in a neutral cell. Where such a neutral has one pair and no spin, the defect's point charge is shifted by the dipole of the ions' moves. With a distant carrier the correction is rough, and can be off by more than the error stated below.", "known_error": "In our tests, mostly on vacancies, H and main-group guests in oxides and nitrides, a site's thermodynamic level in HSE06 moved by 0.05 eV in VASP at the same structures (root mean square), by 0.2 in a cell four times as large, and by 0.2 with 60% more starts, which moved a mean of six sites by 0.1. Most hardly moved, and a few by 1 eV or more. Those starts moved HSE06's vertical levels by 0.4 eV, and formation energies in both HSE06 and r²SCAN by 0.2, apart from two sites in Si₃N₄. Where we compared them, HSE06's gaps of such cells lay from about 1.5 eV under measured ones (SiO₂ and AlN) to about 1 over (Nb₂O₅), so whether a level near an edge is in a real film's gap isn't settled.", "check_against_measurements": "In HSE06, eleven vertical levels in amorphous oxides were 0.9 eV from measured absorption, photoemission and detrapping energies (root mean square), which misses our bar of 0.6, though an absorption also has the attraction that these leave out. The error in a change was 1.2 eV, against 2.1 for predicting none. HSE06's thermodynamic levels in two silicate glasses failed against redox potentials in melts: under 80% of pairs were in order, and changes were worse than predicting none. A melt compensates each charge and these cells don't, and the errors follow the defect's charge, by about 1 eV for each unit.", "definitions": "A level is the Fermi level at which two relaxed charges are equal in energy, whatever barrier lies between them. A vertical level keeps the atoms of its first charge, and has no attraction between electron and hole. Each method's edges are its own highest filled and lowest empty levels of the same cell with nothing added. They can be tail states, and they and the film's own traps can lie on the miscoordinated atoms that a fast quench leaves. U is the level at which a charge gains an electron less that at which it loses one. It is given only at sites where every carrier is on or beside the defect, and the spin on the Ni changes in both steps with no bond between anions made or broken, so its mean needn't be the difference of the mean levels. A carrier counts as spread if under about half of it lies in a sphere of 15 atoms' volume. So small a cell can't hold a shallow, hydrogen-like state. A state with no unpaired electron is spin-restricted. Some vertical levels' final states were also tried with two unpaired electrons, of parallel or opposed spins, and the lowest that is on or beside the defect counts. Each method has its own state of each charge, which is the lowest that it found before any correction, except that one with a spread carrier has to be 0.7 eV lower to count, and one with a carrier trapped elsewhere 0.5 eV. Charges that weren't tried can be lower, as the film itself can trap further carriers. A bond is any contact within 0.45 Å of the covalent radii's sum that no third atom bridges at over 80°. But two cations, or two anions, that have two N or O neighbours in common count as bonded only if they share a filled orbital near the gap. Formation energies have the Fermi level at the method's own valence edge, and exchange atoms with fcc Ni and α-Ga. They leave out what the glass itself gained, where undoing the defect shows a gain. If the Ni held all the change, its formal valence would be the charge plus 3.", "charges_tried": ["+1", "0", "−1", "−2"], "sites": 6, "levels": [{"charges": "+1/0", "above_valence_edge_in_hse06_ev": null, "below_conduction_edge_in_hse06_ev": null, "above_valence_edge_by_site_in_hse06_ev": [0.47, null, 0.59, 0.69, null, 1.69], "above_valence_edge_where_all_carriers_are_on_or_beside_the_defect_in_hse06_ev": null, "above_valence_edge_in_r2scan_ev": null, "notes_on_hse06": ["At 2 of the 6 sites there is no value, as at charge +1 two holes may do better in the bond that they make in the cell with nothing added, which the search didn't settle.", "At 1 of the 6 sites a carrier lies mainly on the film's atoms beyond the defect's first neighbours at charge +1, in a trap that the film has anyway or that the defect made.", "At 1 of the 6 sites the spin changes on the atoms beside the Ni, and hardly on the Ni itself."]}, {"charges": "0/−1", "above_valence_edge_in_hse06_ev": {"mean": 1.64, "standard_deviation": 0.25, "sites": 6}, "below_conduction_edge_in_hse06_ev": {"mean": 1.05, "standard_deviation": 0.16, "sites": 6}, "above_valence_edge_by_site_in_hse06_ev": [1.85, 1.48, 1.52, 1.99, 1.31, 1.68], "above_valence_edge_in_r2scan_ev": {"mean": 1.22, "standard_deviation": 0.25, "sites": 6}}, {"charges": "−1/−2", "above_valence_edge_in_hse06_ev": null, "below_conduction_edge_in_hse06_ev": null, "above_valence_edge_by_site_in_hse06_ev": [null, null, null, null, null, null], "notes_on_hse06": ["At all 6 sites there is no value, as a carrier is spread over the cell at charge −2."]}, {"charges": "+1/−1", "above_valence_edge_in_hse06_ev": null, "below_conduction_edge_in_hse06_ev": null, "above_valence_edge_by_site_in_hse06_ev": [1.16, null, 1.05, 1.34, null, 1.68], "above_valence_edge_where_all_carriers_are_on_or_beside_the_defect_in_hse06_ev": null, "above_valence_edge_in_r2scan_ev": null, "notes_on_hse06": ["At 2 of the 6 sites there is no value, as at charge +1 two holes may do better in the bond that they make in the cell with nothing added, which the search didn't settle.", "At 1 of the 6 sites a carrier lies mainly on the film's atoms beyond the defect's first neighbours at charge +1, in a trap that the film has anyway or that the defect made."]}], "vertical_levels": [{"from_charge": "+1", "to_charge": "0", "above_valence_edge_in_hse06_ev": null, "below_conduction_edge_in_hse06_ev": null, "above_valence_edge_by_site_in_hse06_ev": [null, null, 1.56, 1.65, null, null], "notes_on_hse06": ["At 4 of the 6 sites there is no value, as a carrier lay away from the defect, the orbital nearest the gap wasn't the defect's, the changed state wasn't found on it, a calculation failed, or a relaxed state is in doubt. Any mean leaves such sites out."]}, {"from_charge": "0", "to_charge": "+1", "above_valence_edge_in_hse06_ev": {"mean": -0.19, "standard_deviation": 0.07, "sites": 2}, "below_conduction_edge_in_hse06_ev": {"mean": 2.93, "standard_deviation": 0.01, "sites": 2}, "above_valence_edge_by_site_in_hse06_ev": [null, null, -0.24, -0.14, null, null], "notes_on_hse06": ["At 4 of the 6 sites there is no value, as a carrier lay away from the defect, the orbital nearest the gap wasn't the defect's, the changed state wasn't found on it, a calculation failed, or a relaxed state is in doubt. Any mean leaves such sites out.", "At 2 of the 6 sites it lies within the valence band."]}, {"from_charge": "0", "to_charge": "−1", "above_valence_edge_in_hse06_ev": {"mean": 2.89, "standard_deviation": 0.28, "sites": 6}, "below_conduction_edge_in_hse06_ev": {"mean": -0.2, "standard_deviation": 0.2, "sites": 6}, "above_valence_edge_by_site_in_hse06_ev": [2.93, 2.94, 2.76, 3.31, 2.46, 2.91], "notes_on_hse06": ["At 5 of the 6 sites it lies within the conduction band."]}, {"from_charge": "−1", "to_charge": "0", "above_valence_edge_in_hse06_ev": {"mean": 0.49, "standard_deviation": 0.23, "sites": 6}, "below_conduction_edge_in_hse06_ev": {"mean": 2.2, "standard_deviation": 0.16, "sites": 6}, "above_valence_edge_by_site_in_hse06_ev": [0.8, 0.3, 0.44, 0.75, 0.26, 0.42]}], "u_by_charge_in_hse06_ev": {"0": null}, "states_in_hse06": [{"charge": "+1", "sites_by_where_its_carriers_lie": null, "sites_where_it_is_the_lowest_of_the_charges_tried_somewhere_in_the_gap": 4, "sites_where_the_lowest_charge_is_unknown_as_one_has_no_energy": 2, "sites_by_unpaired_electrons": null, "sites_by_element_with_most_spin": null, "sites_with_a_new_bond_between_anions": null, "spin_on_the_added_Ni_where_the_state_has_unpaired_electrons": null, "bonds_of_the_added_Ni": null, "formation_energy_in_r2scan_ev": null}, {"charge": "0", "sites_by_where_its_carriers_lie": {"on or beside the defect": 6}, "sites_where_it_is_the_lowest_of_the_charges_tried_somewhere_in_the_gap": 3, "sites_where_the_lowest_charge_is_unknown_as_one_has_no_energy": 2, "sites_by_unpaired_electrons": {"3": 3, "1": 3}, "sites_by_element_with_most_spin": {"Ni": 6}, "spin_on_the_added_Ni_where_the_state_has_unpaired_electrons": {"mean": 1.55, "standard_deviation": 0.64, "sites": 6}, "bonds_of_the_added_Ni": {"O": {"mean_number": 4.3, "mean_length_angstrom": 1.87}}, "formation_energy_in_r2scan_ev": {"mean": 3.16, "standard_deviation": 0.21, "sites": 6}}, {"charge": "−1", "sites_by_where_its_carriers_lie": {"on or beside the defect": 6}, "sites_where_it_is_the_lowest_of_the_charges_tried_somewhere_in_the_gap": 4, "sites_where_the_lowest_charge_is_unknown_as_one_has_no_energy": 2, "sites_by_unpaired_electrons": {"2": 6}, "sites_by_element_with_most_spin": {"Ni": 6}, "spin_on_the_added_Ni_where_the_state_has_unpaired_electrons": {"mean": 1.75, "standard_deviation": 0.02, "sites": 6}, "bonds_of_the_added_Ni": {"O": {"mean_number": 4.5, "mean_length_angstrom": 2.01}}, "formation_energy_in_r2scan_ev": {"mean": 4.38, "standard_deviation": 0.27, "sites": 6}}, {"charge": "−2", "sites_by_where_its_carriers_lie": {"some spread over the cell": 6}, "sites_where_it_is_the_lowest_of_the_charges_tried_somewhere_in_the_gap": 0, "sites_where_the_lowest_charge_is_unknown_as_one_has_no_energy": 2}], "film": {"cells": 6, "atoms_in_a_cell": {"Ga": 15, "In": 15, "O": 60, "Zn": 15}, "atoms_of_all_its_cells_by_number_of_bonds_in_r2scan": {"Ga": {"4": 48, "5": 37, "6": 5}, "In": {"5": 43, "6": 47}, "O": {"2": 1, "3": 147, "4": 210, "5": 2}, "Zn": {"3": 1, "4": 60, "5": 28, "6": 1}}, "density_in_r2scan_rvv10_g_per_cm3": 6.09, "static_dielectric_constant_in_r2scan": 12.78, "electronic_dielectric_constant_in_r2scan": 4.14, "gap_in_hse06_ev": 2.69, "gap_in_r2scan_ev": 1.5, "cells_found_to_trap_one_hole_stably_with_nothing_added_in_hse06": "6 of 6", "level_of_that_hole_above_valence_edge_in_hse06_ev": {"mean": 0.62, "standard_deviation": 0.11, "sites": 6}, "cells_found_to_trap_one_electron_stably_with_nothing_added_in_hse06": "0 of 6"}, "run_times": ["a batch of r²SCAN relaxations in our DFT code, 102 runs (105 atoms): 16 to 1,329 s each on 16 vCPUs (AMD EPYC, Intel Xeon).", "a batch of r²SCAN single points in our DFT code, 6 runs (105 atoms): 10 to 14 s each on 16 vCPUs (AMD EPYC).", "a batch of HSE06 relaxations in our DFT code, 41 runs (105 atoms): 71 to 2,469 s each on 16 vCPUs (AMD EPYC).", "a batch of HSE06 single points in our DFT code, 12 runs (105 atoms): 35 to 1,692 s each on 16 vCPUs (AMD EPYC).", "a further HSE06 single point in our DFT code, 2 runs (105 atoms): 570 to 1,640 s each on 8 vCPUs (Intel Xeon).", "a further HSE06 single point in our DFT code, with no result (105 atoms): 2 s on 8 vCPUs (Intel Xeon).", "a further HSE06 relaxation in our DFT code (105 atoms): 1,362 s on 16 vCPUs (Intel Xeon).", "a further HSE06 relaxation in our DFT code, 2 runs (105 atoms): 1,875 to 1,918 s each on 8 vCPUs (Intel Xeon).", "a further r²SCAN relaxation in our DFT code (105 atoms): 144 s on 16 vCPUs (Intel Xeon)."]}